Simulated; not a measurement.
{"formula": "Ti6Rh5Pt", "space_group": "Immm", "property": "magnetic moments under pressure", "method": {"name": "r²SCAN, from cells of slightly less and more volume with the shape and atoms relaxed, at 0 K", "program": "dft", "known_error": "In our tests of r²SCAN on three strongly magnetic metals, the net moment's fall with pressure was within 12% of the measured one in two of them, but three times too small in YFe₂, and in 29 crystals whose d ln m/d ln V was 1 or more, another meta-GGA found no magnetic order in half, and typically differed by a factor of two in the rest."}, "notes": ["The values leave out spin–orbit coupling."], "caution": "Some of these results are doubtful; see the notes after them.", "structure": {"cell": {"a": 4.116, "b": 7.008, "c": 12.352}, "sites": [["Ti", "4g", 0, 0.243, 0], ["Ti", "8l", 0, 0.2535, 0.3321], ["Rh", "2b", 0, 0.5, 0.5], ["Rh", "4i", 0, 0, 0.1687], ["Rh", "4j", 0.5, 0, 0.3359], ["Pt", "2c", 0.5, 0.5, 0]], "relaxed_in": "r²SCAN", "starting_structure": "a calculated one from the Alexandria database"}, "values": {"log_moment_slope_with_log_volume": 1.62, "hydrostatic_bulk_modulus_GPa": 205}, "ground_state": {"method": "r²SCAN", "program": "dft", "energy_above_hull_meV_per_atom": 30, "magnetic_order": "antiferromagnetic"}, "notes_on_the_results": {"notes": ["With 2% less and more volume (steps of 0.02 in ln V), and the shape and atoms relaxed, in the same magnetic order, the pressure changes by +4.28 and −3.92 GPa, which is a bulk modulus of 205 GPa. Each 1% of volume changes a by 0.35%, b by 0.30% and c by 0.35%.", "The integral of the spin density's size, which is 0.24 μB per atom, changes by −3.25% when squeezed and by +3.24% when stretched, so d ln m/d ln V is 1.62.", "A small strain leads to a lower energy, so the structure may be unstable, and these results are for it with its symmetry kept.", "The remaining notes are on the crystal's structure and ground state.", "DFT often gives a metal weak moments that the real one lacks, so this one's may not be real."]}, "run_times": {"this_property": ["r²SCAN relaxation in a fixed cell, 8 runs (24 atoms, 240 k-points, spin-polarised): from 94 s (1 step) to 3.4 min (4 steps) on 16 vCPUs (Intel Xeon), summing to 18 min."]}}